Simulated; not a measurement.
{"formula": "Zr(SeO3)2", "space_group": "P-3m1", "property": "large polarons", "method": {"name": "r²SCAN+rVV10, by Fröhlich's model and Feynman's solution of it, from the band masses, the Born charges and the vibrations at Γ, with the response to a field in r²SCAN", "program": "dft", "known_error": "In our tests on six simple semiconductors and halides, the electrons' coupling lay within 20% of the value that follows from measurements in five (listed by Devreese, arXiv:cond-mat/0004497) and was half of it in CuCl (whose measured phonon we took from memory), and holes, edges of d or f bands and compounds of Pb, Bi or Po weren't tested."}, "notes": ["Spin–orbit coupling is left out. Where an edge is made of the levels of Se, other than s levels, it can change that carrier's mass severalfold, and the other values change with the mass.", "Masses are in electron masses, at the polar phonons' energy from each band edge, and α is the Fröhlich coupling. The model leaves out short-range forces, which can trap a carrier whatever its α.", "The remaining notes are on the crystal's structure and ground state.", "The gap in r²SCAN+rVV10 is typically 20 to 30% too narrow, by our tests."], "caution": "Some of these results are doubtful; see the notes after them.", "values": {"electron_frohlich_coupling": null, "electron_polaron_binding_meV": null, "electron_polaron_mass_m_e": null, "hole_frohlich_coupling": null, "hole_polaron_binding_meV": null, "hole_polaron_mass_m_e": null, "mean_longitudinal_polar_phonon_meV": null}, "structure": {"cell": {"a": 5.553, "c": 5.243}, "sites": [["Zr", "1a", 0, 0, 0], ["Se", "2d", "1/3", "2/3", 0.3681], ["O", "6i", 0.176, 0.824, 0.2264]], "relaxed_in": "r²SCAN+rVV10", "starting_structure": "a calculated one from the Alexandria database"}, "ground_state": {"method": "r²SCAN+rVV10", "program": "dft", "energy_above_hull_meV_per_atom": 42, "magnetic_order": "none"}, "notes_on_the_results": {"notes": ["A vibration at Γ is imaginary, at 85i cm⁻¹, so the crystal would distort. That vibration's kinetic energy is 100% O.", "ε∞ is 3.68. What follows is for the undistorted crystal, and leaves out any vibration that stays imaginary with the long wave's own field. By the others, 1/ε∞ − 1/ε₀, as a mean over directions, is 0.188. The longitudinal polar modes that screen most lie between 41 and 119 meV. Of all this, only ε∞ counts as a value.", "Electrons, at Γ: the conductivity mass is 1.2, and α uses ⟨√m⟩² = 1.1, over 2 bands. Summed over the polar modes, α is 2.84, and with a mean phonon of 72 meV the length √(ħ/2mω) is 6.8 Å. The polaron is bound by 214 meV, and its mass is 2.1. The bands' mixing, which is left out, would make the polaron heavier. None of these numbers for the electrons counts as a value, since the crystal would distort, and since in r²SCAN+rVV10 another valley at M, or a flat stretch of the band, lies within 0.05 eV of their edge, and the model leaves that out.", "Holes, at A: the conductivity mass is 2.0, and α uses ⟨√m⟩² = 2.2. Summed over the polar modes, α is 3.96, and with a mean phonon of 72 meV the length √(ħ/2mω) is 4.9 Å. The polaron is bound by 300 meV, and its mass is 5.8. With the band's anisotropy, the coupling is taken to add to the polaron's mass as α = 4.37 would in a round band. By direction and band, the masses run from about 1.5 to 6.0 or more, so one mass stands for them only roughly. So heavy a carrier, with so short a length, may really be a small polaron, which this model doesn't describe. None of these numbers for the holes counts as a value, since the crystal would distort.", "The remaining notes are on the crystal's structure and ground state.", "The crystal lies 42 meV per atom above another structure of this formula, one built by analogy with a form of TiSe₂O₆, in space group P2_1/c."]}, "run_times": {"this_property": ["r²SCAN+rVV10 finite-difference Γ-point phonons with their ground state (9 atoms, 80 k-points): 22 s on 16 vCPUs (Intel Xeon).", "r²SCAN DFPT permittivity and Born charges with their ground state (9 atoms, 80 k-points, further k-points of its own for the field's response): 15 s on 4 vCPUs (Intel Xeon).", "r²SCAN+rVV10 single point with band energies, 5 runs (9 atoms, 80 k-points): from 3 s (bands at 20 k-points) to 10 s (bands at 56 k-points) on 4 vCPUs, summing to 34 s.", "Together these used 9.1 vCPU-minutes."]}}